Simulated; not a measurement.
{"material": "amorphous SiO₂/largely crystalline HfO₂ with an oxide layer of 50% Bi and 50% Ca", "family": "dipole layers between amorphous silica and largely crystalline hafnia", "design": {"dopant": "Ca", "codopant": "Bi", "share": 50}, "added_cations_1e14_per_cm2": {"Bi": 3.63, "Ca": 3.63}, "method": "Learned potentials made this structure. NEP89 quenched the two films, and PET-MAD relaxed them, and then, with every mass set to 25 u, melted the middle of the stack at 5000 K, held it at 3200 K for 4.5 ps, cooled it to 1400 K in 9 ps and then to 100 K, and relaxed it. r²SCAN at 500 eV (PAW, Γ point, dipole correction) then relaxed it for up to 12 steps, towards 0.12 eV/Å. Atoms tagged 0 stayed where the potentials put them, and those tagged 2 moved as one body. The undoped stacks' and crystalline oxides' values were calculated beforehand in the DFT code, with the same PAW files. A threshold shift is the vacuum step of a blank, which is the same stack with a layer of HfO₂, less this stack's.", "check_against_measurements": "This method missed its check: for six elements, differences between mean shifts were 0.32 V off, where 0.25 was allowed and predicting no change gives 0.44. That supports a large change's direction, and not its size. The other quantities are unchecked. No measured shift was compared for Bi. No measured shift was compared for Ca.", "limits": "There is no silicon channel, gate metal or fixed charge, and the layer was put at the interface by hand. The potentials have no explicit long-range electrostatics. PET-MAD's energies favour large dipoles more than r²SCAN's do, so it probably exaggerates differences between layers. The slab's free faces can set its gap. The melt's height is fixed by an assumed volume for each oxide, which the added thickness mostly repeats.", "note": "This is one small glass. Its step scatters from glass to glass by 0.6 to 1.2 V, depending on the layer, so only the mean of many is a prediction. A state's shares are as the DFT code divides it among the atoms, and another division would give other shares.", "zero_of_the_shifts": "The blank only adds HfO₂ to HfO₂, which should shift nothing, yet its vacuum step lies 0.26 ± 0.05 V from that of the stack with no layer, for an unknown cause. So the zero of these shifts is unsure by about that much, and those from the blank were mostly more negative than the measured ones.", "threshold_shift_of_all_cells_V": {"mean": -0.897, "standard_error": 0.081, "cells": 127, "mean_from_the_stack_with_no_layer": -0.626}, "r2SCAN": {"vacuum_step_hafnia_less_silica_eV": -1.835, "slab_gap_eV": 2.991, "highest_filled_state_shares": {"O": 0.94, "Si": 0.03, "Hf": 0.0, "Bi": 0.0, "Ca": 0.03}, "lowest_empty_state_shares": {"O": 0.41, "Si": 0.01, "Hf": 0.04, "Bi": 0.52, "Ca": 0.01}, "threshold_shift_V": 0.559, "largest_force_left_eV_per_angstrom": 0.638, "dopants": {"Bi": {"effective_coordination_number": 3.07, "oxygen_bond_angstrom": 2.119, "share_of_its_oxygens_on_Si": 0.45, "share_of_its_oxygens_on_Hf": 0.55}, "Ca": {"effective_coordination_number": 5.22, "oxygen_bond_angstrom": 2.389, "share_of_its_oxygens_on_Si": 0.74, "share_of_its_oxygens_on_Hf": 0.37}}, "Si_O_Si_bridges": 41, "oxygens_on_one_Si": 14, "O_O_bonds": 0}, "structure_from_the_learned_potentials": {"cell_angstrom": [10.5, 10.5, 29.0], "elements": "O O O O O O Si O Si Si Si O O O O O Si Si Si O O O O O O Si Si Si O O O Si O O O O Si O O O O Si O O O O Si Si O O Si Si O O Si O O O O O Si Si Si Si O O O Si O O O Si O O Hf O O Hf Hf Hf O O O Hf O O O O Hf O O O Hf O O Hf O O O O Hf O Hf O O Hf O O O O O O Hf Hf Hf O Hf Hf O O O Hf Hf O Hf O O O Hf O Hf O O O O O O O O Hf Hf O O Hf O O O Bi O Ca Ca Bi Bi Ca O O O O O O Ca Bi", "tags": "010001100100101110101101100111011110100001101111011100001100000110101010222211121121122122122121222111221222211122111111122211121211212121222211111111111111111111", "positions_angstrom": [[2.609, 7.785, 8.142], [6.576, 5.215, 11.57], [5.663, 5.964, 8.359], [4.306, 8.141, 6.194], [8.296, 1.01, 6.031], [7.351, 7.711, 11.891], [9.374, 3.885, 11.465], [8.242, 5.737, 7.354], [5.286, 4.387, 8.293], [9.926, 7.748, 16.257], [10.488, 8.053, 6.308], [6.395, 3.799, 7.284], [3.322, 2.839, 11.863], [2.153, 3.563, 5.574], [5.468, 3.732, 9.748], [1.19, 8.274, 10.304], [2.68, 4.292, 11.442], [8.825, 5.439, 5.868], [1.229, 7.435, 8.943], [3.838, 4.085, 7.631], [4.706, 1.129, 10.05], [3.725, 5.534, 11.79], [0.274, 1.742, 5.864], [8.002, 3.274, 10.666], [5.096, 9.547, 14.431], [6.728, 1.001, 6.361], [0.624, 3.317, 6.108], [3.873, 9.581, 13.28], [7.795, 6.735, 9.628], [9.174, 9.168, 10.656], [6.477, 1.127, 7.989], [5.732, 0.222, 9.16], [8.893, 7.613, 15.06], [6.772, 9.987, 10.221], [4.217, 0.473, 12.499], [6.797, 8.0, 7.378], [0.949, 4.279, 9.158], [1.538, 8.068, 5.79], [9.853, 0.628, 8.058], [2.889, 5.972, 6.119], [6.051, 10.086, 5.937], [3.84, 6.713, 12.934], [0.542, 0.034, 11.697], [4.785, 4.361, 5.214], [2.506, 9.675, 14.074], [2.392, 3.987, 9.858], [4.475, 1.742, 11.546], [0.192, 9.018, 11.344], [9.567, 6.902, 5.57], [10.358, 3.558, 10.157], [7.72, 9.305, 11.413], [7.718, 6.304, 11.168], [9.976, 4.324, 5.538], [4.895, 9.647, 8.258], [7.15, 6.618, 8.171], [6.222, 2.207, 5.377], [0.353, 6.383, 16.458], [0.905, 5.88, 9.227], [7.487, 4.775, 5.105], [0.604, 3.731, 7.662], [3.409, 4.463, 6.097], [5.507, 8.925, 6.94], [6.265, 3.812, 5.663], [6.478, 3.684, 11.014], [4.035, 8.244, 12.347], [0.049, 7.833, 7.96], [9.536, 3.154, 12.835], [2.859, 7.511, 6.558], [9.122, 5.558, 11.588], [9.984, 9.557, 5.959], [7.734, 10.023, 12.818], [9.77, 0.587, 6.451], [8.879, 3.63, 21.881], [1.886, 8.881, 21.888], [7.129, 10.295, 22.366], [3.629, 1.235, 23.895], [2.021, 1.995, 18.127], [3.654, 0.752, 18.481], [1.821, 3.308, 19.729], [5.381, 2.382, 23.469], [0.441, 8.976, 15.973], [6.661, 6.365, 16.48], [3.635, 8.926, 23.846], [0.279, 0.84, 18.073], [3.729, 6.272, 16.45], [1.882, 6.159, 22.078], [7.132, 6.486, 23.89], [2.154, 7.297, 18.561], [7.131, 5.045, 22.365], [1.882, 3.631, 21.884], [8.917, 10.391, 18.299], [5.384, 3.628, 21.882], [3.63, 10.294, 22.37], [7.34, 7.622, 19.634], [8.881, 8.879, 21.884], [6.927, 6.035, 18.449], [0.132, 6.485, 23.893], [5.38, 0.908, 22.081], [7.131, 1.236, 23.891], [7.094, 0.829, 16.216], [0.189, 6.1, 18.509], [3.615, 4.747, 20.205], [8.88, 2.382, 23.466], [3.632, 3.677, 23.84], [4.986, 7.104, 18.988], [1.883, 7.63, 23.47], [1.882, 0.909, 22.08], [0.13, 1.237, 23.893], [3.633, 6.484, 23.891], [1.778, 4.713, 18.273], [0.114, 4.731, 20.223], [3.614, 2.182, 20.055], [0.131, 10.296, 22.369], [3.632, 5.045, 22.365], [8.98, 8.851, 19.651], [0.169, 10.096, 20.196], [5.33, 3.337, 19.762], [3.531, 5.825, 18.391], [7.026, 4.795, 20.192], [1.832, 9.991, 18.201], [7.139, 2.268, 19.974], [5.382, 7.631, 23.466], [1.881, 2.382, 23.468], [0.13, 8.927, 23.844], [5.589, 8.78, 19.814], [5.306, 2.006, 18.151], [8.412, 2.532, 17.827], [8.881, 0.906, 22.078], [1.723, 8.792, 19.821], [5.38, 8.879, 21.882], [7.095, 0.901, 18.452], [7.215, 10.083, 20.232], [5.382, 6.157, 22.076], [5.528, 10.002, 18.292], [7.129, 8.928, 23.841], [10.468, 2.271, 19.542], [7.131, 3.679, 23.843], [10.29, 1.258, 16.118], [0.128, 3.678, 23.84], [0.131, 5.046, 22.366], [8.882, 7.631, 23.47], [8.882, 6.158, 22.079], [3.636, 9.766, 20.135], [8.815, 3.547, 19.687], [3.722, 0.303, 16.507], [0.066, 7.528, 20.002], [9.332, 7.776, 17.824], [0.496, 6.157, 13.554], [1.315, 4.717, 12.177], [0.337, 10.204, 14.051], [2.617, 8.49, 16.063], [8.602, 2.357, 15.737], [5.148, 1.019, 15.256], [9.714, 1.133, 10.064], [8.827, 5.154, 18.378], [5.841, 2.558, 11.995], [2.532, 6.707, 13.903], [5.18, 6.524, 13.871], [0.148, 8.125, 12.704], [5.336, 4.665, 18.166], [6.997, 8.218, 14.214], [5.236, 5.215, 15.546]]}, "structure_after_r2SCAN": {"cell_angstrom": [10.5, 10.5, 29.0], "elements": "O O O O O O Si O Si Si Si O O O O O Si Si Si O O O O O O Si Si Si O O O Si O O O O Si O O O O Si O O O O Si Si O O Si Si O O Si O O O O O Si Si Si Si O O O Si O O O Si O O Hf O O Hf Hf Hf O O O Hf O O O O Hf O O O Hf O O Hf O O O O Hf O Hf O O Hf O O O O O O Hf Hf Hf O Hf Hf O O O Hf Hf O Hf O O O Hf O Hf O O O O O O O O Hf Hf O O Hf O O O Bi O Ca Ca Bi Bi Ca O O O O O O Ca Bi", "tags": "010001100100101110101101100111011110100001101111011100001100000110101010222211121121122122122121222111221222211122111111122211121211212121222211111111111111111111", "positions_angstrom": [[2.609, 7.785, 8.142], [6.568, 5.209, 11.566], [5.663, 5.964, 8.359], [4.306, 8.141, 6.194], [8.296, 1.01, 6.031], [7.352, 7.735, 11.875], [9.346, 3.907, 11.467], [8.242, 5.737, 7.354], [5.286, 4.387, 8.293], [9.993, 8.143, 16.18], [10.488, 8.053, 6.308], [6.395, 3.799, 7.284], [3.276, 2.873, 11.818], [2.153, 3.563, 5.574], [5.469, 3.716, 9.739], [1.219, 8.376, 10.229], [2.659, 4.323, 11.373], [8.825, 5.439, 5.868], [1.235, 7.45, 8.932], [3.838, 4.085, 7.631], [4.678, 1.131, 10.021], [3.707, 5.573, 11.636], [0.274, 1.742, 5.864], [7.985, 3.238, 10.715], [5.086, 9.523, 14.246], [6.728, 1.001, 6.361], [0.624, 3.317, 6.108], [3.781, 9.573, 13.203], [7.792, 6.726, 9.628], [9.156, 9.163, 10.608], [6.477, 1.127, 7.989], [5.719, 0.231, 9.141], [9.174, 8.276, 14.822], [6.75, 9.991, 10.193], [4.077, 0.511, 12.464], [6.797, 8.0, 7.378], [0.911, 4.303, 9.148], [1.538, 8.068, 5.79], [9.853, 0.628, 8.058], [2.889, 5.972, 6.119], [6.051, 10.086, 5.937], [3.846, 6.75, 12.78], [0.469, 0.05, 11.696], [4.785, 4.361, 5.214], [2.426, 9.587, 14.035], [2.359, 3.981, 9.807], [4.405, 1.758, 11.494], [0.182, 9.032, 11.274], [9.567, 6.902, 5.57], [10.319, 3.584, 10.154], [7.708, 9.326, 11.369], [7.698, 6.316, 11.168], [9.976, 4.324, 5.538], [4.895, 9.647, 8.258], [7.15, 6.618, 8.171], [6.222, 2.207, 5.377], [0.598, 6.901, 16.222], [0.886, 5.908, 9.272], [7.487, 4.775, 5.105], [0.604, 3.731, 7.662], [3.409, 4.463, 6.097], [5.507, 8.925, 6.94], [6.265, 3.812, 5.663], [6.457, 3.678, 11.013], [3.926, 8.286, 12.192], [0.049, 7.833, 7.96], [9.53, 3.216, 12.862], [2.859, 7.511, 6.558], [9.096, 5.564, 11.594], [9.984, 9.557, 5.959], [7.713, 10.092, 12.749], [9.77, 0.587, 6.451], [9.152, 3.723, 21.515], [2.159, 8.974, 21.522], [7.402, 10.388, 22.0], [3.902, 1.328, 23.529], [2.204, 2.06, 17.736], [3.944, 0.936, 18.064], [2.005, 3.36, 19.322], [5.654, 2.475, 23.103], [0.427, 9.485, 16.322], [6.945, 6.522, 16.054], [3.908, 9.02, 23.48], [0.58, 0.782, 17.531], [3.944, 6.297, 16.138], [2.155, 6.252, 21.712], [7.405, 6.579, 23.524], [2.481, 7.382, 18.288], [7.404, 5.138, 21.999], [2.155, 3.725, 21.518], [9.171, 10.564, 18.004], [5.657, 3.721, 21.516], [3.903, 10.387, 22.004], [7.551, 7.735, 19.475], [9.154, 8.972, 21.518], [7.306, 6.259, 18.097], [0.406, 6.579, 23.526], [5.653, 1.001, 21.714], [7.404, 1.33, 23.525], [7.386, 0.962, 15.845], [0.474, 6.183, 18.198], [3.946, 4.894, 19.862], [9.153, 2.476, 23.1], [3.905, 3.77, 23.474], [5.299, 7.284, 18.522], [2.156, 7.724, 23.104], [2.154, 1.002, 21.714], [0.404, 1.33, 23.527], [3.906, 6.577, 23.525], [2.042, 4.829, 17.913], [0.386, 4.836, 19.866], [3.851, 2.351, 19.616], [0.404, 10.389, 22.003], [3.904, 5.138, 21.998], [9.183, 9.005, 19.337], [0.461, 10.188, 19.812], [5.635, 3.494, 19.392], [3.856, 5.93, 18.104], [7.318, 4.948, 19.793], [2.297, 10.059, 17.831], [7.407, 2.381, 19.665], [5.655, 7.724, 23.1], [2.154, 2.475, 23.102], [0.403, 9.02, 23.478], [5.818, 8.929, 19.447], [5.616, 2.19, 17.812], [8.536, 2.724, 17.466], [9.154, 0.999, 21.712], [2.03, 8.938, 19.464], [5.652, 8.973, 21.515], [7.341, 1.056, 18.079], [7.441, 10.215, 19.864], [5.655, 6.25, 21.71], [5.767, 10.143, 17.893], [7.402, 9.021, 23.475], [10.683, 2.368, 19.105], [7.404, 3.772, 23.476], [10.492, 1.528, 15.696], [0.401, 3.772, 23.473], [0.404, 5.14, 22.0], [9.155, 7.724, 23.103], [9.155, 6.251, 21.712], [3.925, 9.92, 19.819], [9.074, 3.618, 19.302], [3.991, 0.798, 16.062], [0.31, 7.685, 19.53], [9.125, 7.809, 17.551], [0.54, 6.189, 13.488], [1.309, 4.741, 12.136], [0.208, 10.183, 13.98], [2.664, 8.353, 15.95], [8.785, 2.608, 15.368], [5.501, 1.11, 14.742], [9.672, 1.145, 10.049], [9.154, 5.24, 17.973], [5.777, 2.559, 11.983], [2.575, 6.68, 13.8], [5.238, 6.581, 13.628], [0.189, 8.072, 12.577], [5.69, 4.841, 17.787], [7.037, 8.278, 14.184], [5.491, 5.253, 15.285]]}, "run_times": ["melt and quench of 2 cells with the learned potential PET-MAD, 64 runs (162 atoms): 3,067 to 6,773 s each on 4 vCPUs (AMD EPYC, Intel Xeon).", "r²SCAN relaxation, 128 runs (162 atoms): 112 to 903 s each on 16 vCPUs (AMD EPYC, Intel Xeon).", "HSE06 single point, 4 runs (162 atoms): 463 to 796 s each on 16 vCPUs (AMD EPYC)."]}